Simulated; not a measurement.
{"formula": "Na3CuO3", "space_group": "P4_2/mnm", "property": "refractive index and optical absorption", "method": {"name": "r²SCAN by independent particles, moved to HSE06's gap, without excitons, local fields, phonons or spin–orbit coupling", "program": "dft"}, "notes": ["The onsets share the error of HSE06's gap. In our one test on a compound with trivalent Cu, Ag or Au, the mixed-valent AgO, HSE06's gap was a few tenths of an eV narrower than the measured one, though it often overstates other metals' gaps between d levels.", "The remaining notes are on the crystal's structure and ground state.", "In our tests on oxides and fluorides of Cu or Ag that is beyond divalent, the gap in r²SCAN was typically 45 to 65% narrower than HSE06's, which may itself be too wide."], "caution": "Some of these results are doubtful; see the notes after them.", "values": {"refractive_index_at_long_wavelengths": 1.99, "electronic_permittivity": 3.94, "refractive_index_at_589_nm": 2.19, "refractive_index_at_589_nm_by_polarisation": {"across c": 2.41, "along c": 1.68}, "birefringence_at_long_wavelengths": 0.512, "birefringence_at_589_nm": 0.733, "abbe_number": 3.9, "onset_of_direct_absorption_at_1_per_μm_eV": 2.78, "onset_above_band_gap_eV": 0.0, "onset_of_direct_absorption_at_10_per_μm_eV": 2.82, "direct_absorption_at_589_nm_per_μm": 0, "efficiency_of_an_ideal_solar_cell_0.5_μm_thick_by_direct_absorption_percent": 7.4}, "structure": {"cell": {"a": 9.126, "c": 4.421}, "sites": [["Na", "4f", 0.1498, 0.1498, 0], ["Na", "8i", 0.1269, 0.6287, 0], ["Cu", "4f", 0.3905, 0.3905, 0], ["O", "4g", 0.405, 0.595, 0], ["O", "8i", 0.1916, 0.3942, 0]], "relaxed_in": "r²SCAN", "starting_structure": "a calculated one from the Materials Project"}, "ground_state": {"method": "r²SCAN", "program": "dft", "energy_above_hull_meV_per_atom": 17, "magnetic_order": "none"}, "notes_on_the_results": {"notes": ["The shift to HSE06's gap, of 1.25 eV, is probably set by d or f levels. It would then be false for the other transitions, and this spectrum far from the real one.", "Every transition is moved up by 1.25 eV, which makes the least direct gap 2.78 eV, as in HSE06. That is also its band gap.", "The transition across r²SCAN's least direct gap, at A, is weak: its Kane energy 2|p|²/m is 0.14 eV, as a mean over polarisations (0.22 across c and 0.00 along c). Several states lie at each end, and the Kane energy is summed over those at one end. The first transition at that point whose mean Kane energy is 1 eV or more lies 1.57 eV higher. But absorption is strong just above that gap, so the transition across the least direct gap doesn't describe the edge.", "The polarisations' onsets lie close together: their spread, from where one reaches 1 per μm to where all do, is 0.07 eV.", "Up to 10 eV, the mean ε₂, smoothed by 0.1 eV, has 7 peaks, of which the lowest in energy and the most prominent are 5.4 at 3.0 eV, 4.9 at 5.3 eV, 3.0 at 7.3 eV and 2.6 at 7.9 eV.", "Sunlight (AM1.5G) offers 3.2 mA/cm² above the band gap of 2.78 eV, of which a film 500 nm thick on a mirror, with no reflection at its front, absorbs 3.2. With only the radiative loss of a perfect absorber with that gap, a film's efficiency would be 7.4%.", "If this gap lies between the filled and the empty d levels of Cu, HSE06 may overstate it, since in pyrite it sets such levels over 1 eV farther apart than GW does (Zhang and Jiang, 2021, Front. Chem. 9, 747972). The onsets would then be too high, and the index too low.", "In hindsight, the test on AgO probably shows no error of HSE06's.", "The remaining notes are on the crystal's structure and ground state.", "The crystal lies 17 meV per atom above another structure of this formula, one from the Materials Project in space group Cmce."], "on_the_method": {"known_error": "In our test on pyrite, in which so large a shift was set by d levels, this method put the edge of absorption over 1 eV too high."}}, "run_times": {"this_property": ["HSE06 single point with band energies (28 atoms, 45 k-points, bands at 6 k-points): 36 s on 16 vCPUs (Intel Xeon).", "r²SCAN single point with independent-particle optics (28 atoms, 63 k-points, 209 bands, k·p interpolation between the k-points): 68 s on 4 vCPUs (Intel Xeon).", "r²SCAN single point with independent-particle optics (28 atoms, 63 k-points, 1 k-point for the optics, 40 empty bands): 25 s on 4 vCPUs (Intel Xeon).", "Together these used 16 vCPU-minutes."]}}